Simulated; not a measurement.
{"formula": "Ra2MnMoO6", "space_group": "Fm-3m", "property": "effective masses", "method": {"name": "r²SCAN+U without spin–orbit coupling or phonons, as the bare bands' conductivity masses, averaged over each edge's carriers at 300 K", "program": "The DFT code and BoltzTraP2 26.3.1"}, "notes": ["The distance to the next band is the least at one k-point, among the states within 0.1 eV of the edge.", "The masses are averaged over magnetic domains.", "The moments are held in their order, which a real crystal may have lost at 300 K. Another order, even of nearly the same energy, can halve or double a heavy mass.", "These masses can depend strongly on the U, and with the same U two codes differed by a quarter in one of our tests. Real carriers in such a crystal may hop as small polarons, which are left out.", "The remaining notes are on the crystal's structure and ground state.", "Nearly all the compounds of Ra from which the hull is built are copies of like elements' compounds, so a missing competing phase is likelier than usual.", "In our tests on oxides of divalent Mn or Ni, the gap in r²SCAN with a U was mostly too narrow, by up to 1.8 eV.", "r²SCAN+U can choose the wrong magnetic order, or give one to a crystal that really has none."], "caution": "Some of these results are doubtful; see the notes after them.", "structure": {"cell": {"a": 8.315}, "sites": [["Ra", "8c", 0.25, 0.25, 0.25], ["Mn", "4a", 0, 0, 0], ["Mo", "4b", 0.5, 0.5, 0.5], ["O", "24e", 0.2674, 0, 0]], "relaxed_in": "r²SCAN+U (U = 1.7 eV on Mn and 2.7 eV on Mo)", "starting_structure": "a guess, made by putting other elements into another crystal's structure, with its cell estimated from like compounds, by learned potentials and a fit to DFT's volumes"}, "values": {"electron_mass_mₑ": 1.6, "electron_density_of_states_mass_mₑ": 3.4, "effective_density_of_conduction_states_at_300_K_per_cm3": 1.6e+20, "distance_to_the_next_conduction_band_of_its_spin_eV": 0.26, "hole_mass_mₑ": 6.3, "hole_density_of_states_mass_mₑ": 11, "effective_density_of_valence_states_at_300_K_per_cm3": 9.7e+20, "distance_to_the_next_valence_band_of_its_spin_eV": 0.02}, "ground_state": {"method": "r²SCAN+U", "program": "dft", "energy_above_hull_meV_per_atom": 0, "magnetic_order": "antiferromagnetic"}, "notes_on_the_results": {"notes": ["The magnetic cell is twice as large as the crystal's primitive cell. That folds the bands, so the next band can be the same one, brought from another wavevector."], "on_the_method": {"known_error": "We have no test on magnets or on bands as narrow as its holes', whose masses depend strongly on the functional and the U, and whose real carriers often hop as small polarons."}}, "run_times": {"this_property": ["r²SCAN+U single point with band energies, 5 runs (20 atoms, 256 k-points, spin-polarised): from 35 s (bands at 28 k-points) to 2.9 min (bands at 320 k-points) on 16 vCPUs (Intel Xeon), summing to 8.7 min.", "BoltzTraP2, band interpolation and Boltzmann transport (20 atoms, 12 bands, 339 irreducible k-points): 6 s on 4 vCPUs (Intel Xeon).", "Together these used 2.3 vCPU-hours."]}}